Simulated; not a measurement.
{"film": "amorphous In–Ga–Zn oxide (In:Ga:Zn = 5:1:3)", "defect": "one added H", "method": "Plane-wave PAW DFT in VASP 6.6.1, with the potentials In_d, Ga_d_GW, Zn, O and H, at 450 eV, in a periodic amorphous cell of about 72 metal atoms, made self-consistent at the one k-point (¼, ¼, ¼). Each run begins with a rough one in PBEsol, which in a charged cell gives a BRMIX warning, as it starts from neutral atoms. Every run is a single point at a structure that r²SCAN relaxed in our DFT code, in a cell that a learned potential had quenched. A defect's structure is a minimum from a search about one site. It needn't be the lowest there, nor its charge the stable one. The cell has one defect for about 100 O, and a uniform background cancels any charge. Its O are matched to the perfect film's by the least movement, which also names any vacant site, and a distance from the defect is from the nearest of that site and its H. r²SCAN and LAK are meta-GGAs, and HSE06 is a screened hybrid. A shift is a core electron's binding energy, as XPS sees it, less its element's mean in the perfect cell. An initial-state shift has no hole, and is that of the depth of r²SCAN's 1s level, for the metals too. A shift with the hole comes from the cost in total energy of taking an electron from one atom's O 1s, In 3d, Ga 2p or Zn 2p shell and out of the cell, while the valence electrons relax, without spin, and the atoms and the other core electrons are held. That cost less the 1s level's depth is set against its mean over eight O, or two atoms of that metal, drawn at random from the perfect cell, and the difference is added to the initial-state shift. A defect's cell is aligned with the perfect one on the levels of the half of the atoms that lie furthest from the defect. The atoms described are any hydroxyl's O, the nearest metal to any H on metal and, where electrons are trapped, the nearby metal or pair of metals whose spheres gain most s electrons in r²SCAN. Beside an H, those must also match the metals that hold the electrons in our DFT code. If that leaves no O or no metal, the most changed one is added, which is that within 4 Å whose 1s level the defect moves most, up or down. In, Ga and Zn count as bonded to O within 2.65, 2.35 and 2.5 Å, and to H within 2.45, 2.2 and 2.25, and H to O within 1.3.", "film's_making": "The film is modelled by 6 cubic, periodic and stoichiometric cells of 168 atoms, with no surface and no hydrogen of their own. A learned potential cooled each from a melt, at 10 K/ps from 1,900 to 700 K, at no pressure. 2 more of this film's cells were dropped for beginning to crystallise. r²SCAN relaxed the cells to zero pressure, though a cube keeps a shear stress of about 1 GPa, and aged them: it put a vacancy (neutral, and +2) or a proton at each O, or a hydride beside each metal atom, relaxed, undid that and relaxed again, and kept any form that was over 0.04 eV lower with no O–O or metal–metal bond. A wider search can still find lower ones. A sputtered or ALD film isn't made so, and its structure may differ.", "known_errors": "An initial-state shift can have the wrong sign beside a defect: in our first 450 or so defects, r²SCAN's hole added 0.4 to 1.0 eV at a hydroxyl, and took 0.3 to 1.0 eV from a metal with trapped electrons, 0.2 ± 0.1 from a hydride's metal and 0.1 ± 0.2 from an O beside a vacancy. Beside a charged defect that was alone, with no free carriers, the shifts would be roughly 0.2 eV higher for each positive charge and lower for each negative one, which can be 100% of them, and that isn't added. The few drawn atoms leave the zero of the shifts with a hole unsure by about 0.04 eV, or 8% of a shift of 0.5 eV. In five defects' cells, a cutoff of 600 eV or four k-points moved r²SCAN's shifts by at most 0.01 eV, or 2% of their mean size. Between gases, such shifts were within about 5% of those of PySCF with all electrons, though each metal had only two or three gases. No larger cell was tried, and no second code has repeated a film.", "lab_check": "Against hydroxyls' measured O 1s shifts in eight crystalline hydroxides and oxyhydroxides, r²SCAN's were 14% (0.16 eV) off on average, mostly too small, which passes our bar of 25%. LAK's and HSE06's were 12% off. In amorphous InGaZnO₄, ZnGa₂O₄ and ZnAl₂O₄, seven separations of O 1s from a metal's line, less the same in that metal's own oxide, were 92% (0.23 eV) off in r²SCAN, which misses that bar, though the sources themselves scatter by 0.1 to 0.3 eV. The shifts of metal–metal bonds in GaSe and InSe had the right sign and were 33% too small, but are too few for a test. No shift at a vacancy or a hydride was checked.", "series": "XPS shifts: added H atoms in amorphous In–Ga–Zn oxide (In:Ga:Zn = 5:1:3)", "cell": {"name": "cell 1, site 108", "atoms_with_no_defect": "In40 Ga8 Zn24 O96", "side_Å": 12.89, "film's_density_g/cm³": 6.31}, "charge": "−1", "hydrogen_is": "H on metal", "atoms_within_4_Å_of_the_defect_or_described_below,_by_their_numbers_in_this_cell,_xyz_in_Å": "H 168: 0.00 0.00 0.00; Zn 62: -0.43 0.42 -1.61; In 10: 0.27 1.58 1.14; O 77: -0.19 2.34 -0.87; O 113: -0.42 0.21 2.59; O 108: -0.19 -1.74 -2.04; O 142: 1.46 -2.02 1.02; O 89: 1.45 0.67 -2.51; In 26: 0.11 -3.03 -0.27; Zn 60: -1.36 -1.44 2.39; O 104: -2.79 1.03 -1.00; O 80: -1.71 -2.58 0.85; O 114: 2.36 0.83 2.10; In 16: 1.62 -0.96 2.91; O 120: -1.57 2.76 1.52; Zn 58: 2.91 -2.17 -0.23; O 99: 1.66 3.25 0.83; In 39: -2.13 3.05 -0.55; O 144: -1.25 0.75 -3.47; In 29: 1.67 -1.35 -3.26", "about_this_form": ["This form came from a search for H on metal, which usually isn't the lowest at this charge: in r²SCAN a hydroxyl beside a metal–metal bond is often lower."], "atoms": [{"line": "O 1s of atom 77", "is": "the most changed O within 4 Å", "neighbours_(and_how_many_O_each_metal_has)": "Zn at 2.07 Å (4 O), In at 2.09 Å (6 O), In at 2.11 Å (6 O), In at 2.20 Å (5 O)", "from_the_defect_Å": 2.5, "in_the_perfect_film": "Zn at 2.01 Å (5 O), In at 2.16 Å (6 O), In at 2.21 Å (6 O), In at 2.25 Å (6 O)", "moved_from_there_Å": 0.41, "initial-state_shift_in_r²SCAN_eV": -0.63, "of_which_the_change_from_the_perfect_film_eV": -0.56, "shift_with_the_hole_eV": {"r²SCAN": -0.64, "LAK": -0.7, "HSE06": -0.66}}, {"line": "Zn 2p of atom 62", "is": "the nearest metal to an H on metal", "neighbours": "O at 2.06, 2.07, 2.10 and 2.22 Å; H at 1.72 Å; nearest metal Zn at 3.02 Å", "from_the_defect_Å": 1.72, "in_the_perfect_film": "O at 2.01, 2.06, 2.10, 2.14 and 2.21 Å; nearest metal Zn at 2.96 Å", "moved_from_there_Å": 0.2, "initial-state_shift_in_r²SCAN_eV": -0.14, "of_which_the_change_from_the_perfect_film_eV": -0.17, "shift_with_the_hole_eV": {"r²SCAN": -0.3, "LAK": -0.29, "HSE06": -0.34}}], "other_atoms_within_4_Å": {"columns": "the atom (and its neighbours), its distance from the defect in Å, its initial-state shift in r²SCAN, and the change in that from the perfect film, in eV", "rows": ["In 10 (5 O and 1 H, was 6 O) 1.97 0.08 0.10", "O 113 (In2Zn2) 2.63 -0.43 -0.11", "O 108 (In2GaZn) 2.69 0.31 -0.30", "O 142 (In2Zn2) 2.70 -0.40 0.00", "O 89 (In3Zn) 2.98 -0.24 -0.09", "In 26 (6 O) 3.05 -0.10 0.00", "Zn 60 (4 O) 3.11 -0.08 0.01", "O 104 (InZn2, was InZn3) 3.13 -0.36 -0.47", "O 80 (In2GaZn) 3.22 0.58 -0.05", "O 114 (In3Zn) 3.27 -0.47 -0.09", "In 16 (6 O) 3.46 -0.57 0.03", "O 120 (In3Zn) 3.52 0.07 -0.20", "Zn 58 (4 O) 3.64 0.08 0.05", "O 99 (In3Zn) 3.74 0.01 -0.08", "In 39 (6 O) 3.76 -0.42 -0.41", "O 144 (In2Zn2) 3.77 -0.31 -0.13", "In 29 (6 O) 3.90 0.13 -0.07"]}, "initial-state_shifts_in_r²SCAN_of_the_cell's_96_O": {"mean_change_from_the_perfect_film_of_the_11_within_4_Å_eV": -0.19, "greatest_eV": {"here": 1.01, "at_the_same_sites_in_the_perfect_film": 1.18}, "number_over_+0.8_eV": {"here": 3, "at_the_same_sites_in_the_perfect_film": 2}}, "rough_addition_to_the_shifts_beside_the_defect_if_it_were_alone,_with_no_background_or_free_carriers,_as_a_point_charge_in_the_film's_calculated_static_permittivity_eV": -0.18, "mean_seconds_for_one_hole_on_16_vCPUs,_with_the_last_two_starting_from_r²SCAN's_orbitals": {"the start in PBEsol": 232, "r²SCAN": 362, "LAK": 533, "HSE06": 2338}, "run_times": ["r²SCAN ground state, with core levels and field gradients, in VASP, 2 runs (168 to 169 atoms): 590 to 720 s each on 16 vCPUs (Intel Xeon).", "single points with a core hole in r²SCAN, then LAK, then HSE06, in VASP, 2 runs (169 atoms): 3,299 to 3,635 s each on 16 vCPUs (AMD EPYC, Intel Xeon).", "LAK ground state, with core levels and field gradients, in VASP (169 atoms): 678 s on 16 vCPUs (Intel Xeon).", "HSE06 ground state, with core levels and field gradients, in VASP (169 atoms): 3,582 s on 16 vCPUs (AMD EPYC)."]}